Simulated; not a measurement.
{"material": "amorphous Si₈₄La₁₆ oxynitride with 79% N", "family": "silicate glasses and oxynitrides", "design": {"base": "Si", "second": "La", "second_percent": 16, "third": null, "third_percent": 0, "fourth": null, "fourth_percent": 0, "nitrogen": 79}, "nominal_atomic_percent": {"La": 6.73, "N": 45.76, "O": 12.16, "Si": 35.35}, "method": "One cell of this glass, which learned potentials quenched from the melt and DFT then relaxed. One cell's values scatter about the glass's. Springs kept the hot anions from pairing. So fast a quench leaves more disorder than a real glass has, and the composition may really crystallise or unmix. VASP then calculated the cells in r²SCAN+rVV10 at one k-point, without spin. A cell counts as relaxed if no force is over 0.15 eV/Å. A learned potential proposes how the ions follow a strain or a field, and directions in which it slides are pinned. That can leave one cell's modulus a fifth too high. The moduli are Voigt's averages, an upper bound. Neighbours are counted within 1.32 times the cation's usual distance to its three nearest anions, and their means are over the cations. The mean bond length averages each kind of bond's median. The formation energy is from the elements' crystals and molecules, whose runs had their own cutoff and k-meshes, with no correction. ε∞ and the Born charges are plain r²SCAN's. The spectrum is VASP's r²SCAN+U, with a U of 3 eV on La's 4f shell, in Dudarev's form. It is of independent electrons on a 2×2×2 mesh, with the empty bands raised by HSE06's shift from r²SCAN+U's levels. Tauc's line is fitted where α is 30,000 to 200,000 per cm, and no gap is given where it ends well below the cells' lowest transitions. The index is at 633 nm, from ε∞ in a finite field, with that spectrum's dispersion.", "check_against_measurements": {"summary": "Against measurements on dense films and bulk glasses of oxides and oxynitrides, this method's mean error, and its root-mean-square error in a change, were: density 1% low and 5% (45 cases); Young's modulus 18% low and 21% (29 cases); index 1% high and 3% (34 cases); dielectric constant κ 3% low and 37% (76 cases); Tauc gap 13% low and 23% (31 cases, and 1 with no value). Over amorphous materials of all sorts, they were 1% high and 2% for 50 bond lengths, and 1% high and 13% for 53 coordination numbers. No formation energy or thermal conductivity was compared. Those cases had no U on La, so the Tauc gap and the index with it haven't been compared with measurements.", "properties": {"density": {"bar": "met", "least_change_taken_as_resolved": "12%"}, "Young's modulus": {"bar": "missed, with an error in a change of 21% (23% among films), against a bar of 11% and 64% for predicting no change", "least_change_taken_as_resolved": "26%"}, "refractive index": {"bar": "missed, with an error in a change of 4.1% among films, against a bar of 3.5% and 19% for predicting no change", "least_change_taken_as_resolved": "7%"}, "dielectric constant κ": {"bar": "missed, with an error in a change of 37% (45% among films), against a bar of 15% and 90% for predicting no change", "least_change_taken_as_resolved": "45%"}, "Tauc gap": {"bar": "missed, with an error in a change of 23%, against a bar of 9% and 39% for predicting no change", "least_change_taken_as_resolved": "26%"}, "mean bond length": {"bar": "missed, with an error in a change of 2.7% among films, against a bar of 2% and 22% for predicting no change", "least_change_taken_as_resolved": "4%"}, "mean coordination number": {"bar": "missed, with an error in a change of 13% (15% among films), against a bar of 10% and 69% for predicting no change", "least_change_taken_as_resolved": "17%"}}}, "atoms_in_the_cell": {"La": 7, "N": 45, "O": 13, "Si": 35}, "density_g_per_cm3": 3.809, "youngs_modulus_gpa": 184.836, "mean_coordination": 4.524, "mean_bond_length_angstrom": 1.964, "formation_energy_ev_per_atom": -1.6, "static_dielectric_constant": 12.898, "refractive_index": 2.052, "tauc_gap_ev": 4.032, "bulk_modulus_gpa": 130.549, "shear_modulus_gpa": 73.114, "electronic_dielectric_constant": 4.074, "hse06_gap_between_levels_at_gamma_ev": 3.91, "failures": [], "structure_from_the_learned_potential": {"cubic_cell_side_angstrom": 10.688, "positions_angstrom": {"La": [[7.902, 8.736, 5.16], [5.685, 9.91, 1.88], [8.092, 3.97, 9.296], [0.905, 6.754, 1.473], [6.039, 6.075, 2.746], [0.712, 3.22, 3.144], [8.756, 5.02, 5.063]], "N": [[1.317, 9.619, 2.975], [10.581, 4.531, 1.36], [3.459, 8.559, 7.469], [7.164, 1.509, 2.742], [7.093, 6.511, 4.872], [7.2, 2.046, 7.347], [8.78, 0.536, 0.587], [6.45, 0.375, 5.324], [8.049, 9.639, 2.898], [7.069, 7.921, 1.35], [10.204, 1.283, 6.884], [4.773, 5.456, 0.633], [8.086, 8.626, 9.625], [10.007, 0.884, 3.146], [0.584, 9.252, 7.222], [3.246, 7.426, 2.823], [10.134, 10.576, 9.299], [7.826, 4.287, 2.419], [10.602, 6.599, 6.014], [9.966, 8.89, 0.999], [5.16, 8.674, 5.33], [6.182, 3.175, 4.883], [2.477, 3.079, 0.379], [3.759, 0.208, 0.786], [1.472, 5.422, 4.131], [2.138, 5.307, 7.104], [6.12, 7.14, 9.471], [9.302, 6.718, 2.585], [3.652, 5.823, 8.956], [8.383, 10.118, 7.137], [4.294, 5.085, 4.108], [5.883, 9.995, 8.155], [5.017, 3.279, 2.254], [2.284, 8.158, 5.228], [2.151, 2.164, 7.359], [0.92, 0.748, 0.734], [3.78, 10.331, 3.884], [2.795, 10.163, 9.066], [4.565, 3.499, 7.163], [1.344, 0.953, 4.888], [3.675, 2.314, 4.818], [4.646, 6.33, 6.46], [6.909, 4.877, 7.093], [10.356, 2.785, 9.934], [8.453, 5.862, 0.032]], "O": [[0.552, 3.576, 5.59], [2.626, 4.895, 2.047], [6.881, 2.835, 0.224], [4.157, 0.47, 6.638], [1.482, 7.496, 8.973], [1.784, 8.927, 0.522], [7.063, 7.638, 7.171], [4.14, 8.22, 10.655], [8.545, 2.26, 5.056], [10.37, 9.22, 4.883], [9.246, 3.76, 7.163], [2.516, 1.729, 2.573], [1.099, 5.188, 9.836]], "Si": [[2.524, 1.412, 0.914], [4.706, 3.484, 4.0], [2.961, 5.815, 3.459], [8.603, 0.492, 2.33], [4.631, 6.618, 10.115], [9.116, 9.731, 10.374], [7.079, 1.783, 4.455], [6.97, 0.32, 7.134], [10.242, 1.212, 10.422], [3.877, 7.806, 6.02], [4.905, 10.293, 5.216], [0.936, 2.018, 6.291], [3.87, 5.129, 7.378], [8.972, 5.277, 1.573], [1.072, 5.315, 5.762], [4.152, 10.019, 7.953], [3.555, 2.239, 6.572], [3.176, 9.562, 10.609], [8.865, 2.295, 6.694], [6.355, 6.319, 6.386], [10.005, 10.418, 7.609], [0.784, 3.795, 10.669], [6.768, 3.025, 1.797], [0.272, 10.557, 4.045], [7.474, 7.22, 10.536], [1.929, 8.887, 8.202], [1.983, 5.961, 8.705], [0.615, 8.152, 5.839], [2.69, 8.779, 3.672], [3.83, 4.155, 1.15], [8.64, 8.23, 2.063], [6.204, 3.436, 6.64], [0.723, 9.85, 1.38], [6.763, 8.477, 8.538], [2.829, 1.078, 4.026]]}}, "structure_relaxed_by_dft": {"cubic_cell_side_angstrom": 10.679, "positions_angstrom": {"La": [[7.895, 8.719, 5.132], [6.131, 10.366, 1.083], [8.051, 3.972, 9.299], [0.917, 6.747, 1.469], [5.832, 6.371, 2.792], [0.744, 3.201, 3.171], [8.696, 4.989, 4.949]], "N": [[1.318, 9.591, 2.988], [10.54, 4.524, 1.393], [3.437, 8.562, 7.45], [7.214, 1.552, 2.738], [7.064, 6.485, 4.864], [7.195, 2.034, 7.354], [8.775, 0.506, 0.595], [6.462, 0.349, 5.326], [8.079, 9.659, 2.898], [7.103, 7.978, 1.313], [10.175, 1.261, 6.882], [4.785, 5.448, 0.641], [8.071, 8.644, 9.626], [10.059, 0.907, 3.144], [0.569, 9.218, 7.217], [3.198, 7.363, 2.828], [10.138, 10.568, 9.281], [7.743, 4.371, 2.406], [10.551, 6.585, 6.0], [9.997, 8.868, 0.993], [5.16, 8.62, 5.327], [6.172, 3.152, 4.889], [2.469, 3.084, 0.394], [3.805, 0.231, 0.748], [1.429, 5.363, 4.161], [2.103, 5.295, 7.123], [6.135, 7.126, 9.441], [9.299, 6.734, 2.597], [3.634, 5.808, 8.964], [8.348, 10.06, 7.163], [4.263, 5.076, 4.134], [5.864, 9.998, 8.201], [4.991, 3.251, 2.265], [2.268, 8.103, 5.217], [2.14, 2.143, 7.382], [0.943, 0.729, 0.72], [3.74, 10.293, 3.91], [2.785, 10.147, 9.079], [4.549, 3.476, 7.175], [1.352, 0.948, 4.906], [3.654, 2.317, 4.823], [4.628, 6.309, 6.479], [6.892, 4.859, 7.103], [10.324, 2.788, 9.946], [8.461, 5.862, 0.016]], "O": [[0.514, 3.552, 5.616], [2.611, 4.882, 2.068], [6.825, 2.719, 0.256], [4.175, 0.475, 6.646], [1.475, 7.488, 8.994], [1.836, 8.903, 0.564], [7.063, 7.617, 7.146], [4.173, 8.205, 10.609], [8.541, 2.257, 5.061], [10.347, 9.22, 4.889], [9.224, 3.767, 7.187], [2.526, 1.688, 2.572], [1.087, 5.196, 9.876]], "Si": [[2.541, 1.413, 0.913], [4.696, 3.482, 4.008], [2.906, 5.779, 3.5], [8.652, 0.512, 2.374], [4.644, 6.603, 10.093], [9.169, 9.692, 10.358], [7.074, 1.765, 4.453], [6.955, 0.31, 7.132], [10.26, 1.206, 10.407], [3.857, 7.781, 6.024], [4.93, 10.236, 5.141], [0.927, 2.002, 6.311], [3.844, 5.101, 7.386], [8.937, 5.306, 1.583], [1.013, 5.284, 5.794], [4.127, 10.015, 7.945], [3.538, 2.215, 6.579], [3.207, 9.542, 10.617], [8.859, 2.3, 6.703], [6.337, 6.291, 6.389], [9.984, 10.384, 7.592], [0.755, 3.796, 0.02], [6.738, 3.08, 1.824], [0.299, 10.544, 4.057], [7.478, 7.212, 10.517], [1.916, 8.878, 8.208], [1.964, 5.948, 8.722], [0.602, 8.124, 5.828], [2.71, 8.758, 3.667], [3.826, 4.15, 1.172], [8.65, 8.244, 2.06], [6.188, 3.422, 6.642], [0.753, 9.834, 1.394], [6.783, 8.475, 8.5], [2.837, 1.056, 4.039]]}}, "run_times": ["melt and quench on the learned potential PET-MAD-S 1.6 (with VASP's single points, to correct its pressure), 6 runs (100 to 102 atoms): 5,254 to 9,557 s each on 4 vCPUs (AMD EPYC).", "r²SCAN+rVV10 relaxation in VASP, 6 runs (100 to 102 atoms): 404 to 835 s each on 16 vCPUs (AMD EPYC, Intel Xeon).", "r²SCAN response to a field in VASP, 4 runs (100 to 102 atoms): 798 to 1,902 s each on 16 vCPUs (AMD EPYC, Intel Xeon).", "r²SCAN+rVV10 force constants in VASP, 4 runs (100 to 102 atoms): 422 to 592 s each on 16 vCPUs (AMD EPYC, Intel Xeon).", "r²SCAN+rVV10 elastic constants in VASP, 6 runs (100 to 102 atoms): 659 to 1,304 s each on 16 vCPUs (AMD EPYC, Intel Xeon).", "HSE06 levels in VASP, 4 runs (100 to 102 atoms): 105 to 202 s each on 16 vCPUs (AMD EPYC, Intel Xeon).", "r²SCAN+U levels in VASP, 4 runs (100 to 102 atoms): 126 to 175 s each on 4 vCPUs (AMD EPYC, Intel Xeon).", "r²SCAN+U optical spectrum in VASP, 4 runs (100 to 102 atoms): 425 to 826 s each on 16 vCPUs (AMD EPYC)."]}